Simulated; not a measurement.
{"formula": "Sr2InSn4", "space_group": "P2_1/m", "property": "Bader charges", "method": {"name": "r²SCAN, with Bader's analysis of the density", "program": "our DFT code", "known_error": "In our tests on over 100 crystals, our DFT code's and VASP's mean charges of an element differed by 0.01 e in the median, and by about 0.3 e at most, in perchlorates, where our DFT code's match a calculation with all the electrons."}, "notes": ["Sites are numbered by element in the order of the structure's list, and are given only where an element's atoms differ by 0.05 e or more.", "A Bader charge is not an oxidation state: in a salt it's usually smaller, and in an alloy it also counts how the atoms share the space.", "Our own script averages the atoms' charges, and gives any maximum of the density on a bond between two like atoms of a non-metal or metalloid to those atoms.", "Electrons between the atoms, as in an electride, count as an atom's unless the density has a maximum there.", "The values leave out spin–orbit coupling.", "The remaining notes are on the crystal's structure and ground state.", "r²SCAN puts grey tin, the reference for Sn, about 0.1 eV per atom too far below white tin, the metal (against the real difference in Mehl et al., arXiv:2010.07168). So a metal's formation energy can be about 0.1 eV too high for each Sn atom, as our fit to measured intermetallics also finds, with a wide scatter. That changes its energy above the hull only where elemental Sn is a competing phase."], "structure": {"cell": {"a": 6.249, "b": 6.772, "c": 10.512, "beta": 103.22}, "sites": [["Sr", "2e", 0.1132, 0.25, 0.4124], ["Sr", "2e", 0.704, 0.25, 0.992], ["In", "2e", 0.1245, 0.25, 0.8217], ["Sn", "2e", 0.2415, 0.25, 0.1155], ["Sn", "2e", 0.7182, 0.25, 0.6068], ["Sn", "4f", 0.4086, 0.5188, 0.7022]], "relaxed_in": "r²SCAN", "starting_structure": "a calculated one from the Alexandria database"}, "values": {"mean_charges_e": {"Sr": 1.36, "In": -0.19, "Sn": -0.64}, "charges_of_unlike_sites_e": {"Sn1": -0.93, "Sn2": -0.5, "Sn3": -0.56}, "mean_basin_volumes_Å3": {"Sr": 21.6, "In": 31.1, "Sn": 35.6}}, "ground_state": {"method": "r²SCAN", "program": "our DFT code", "energy_above_hull_meV_per_atom": 83, "magnetic_order": "none"}, "run_times": {"this_property": ["Our DFT code, r²SCAN single point with Bader charges (14 atoms, 216 k-points): 19 s on 16 vCPUs (AMD EPYC)."]}}